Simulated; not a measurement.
{"formula": "Ag2BeGeSe4", "space_group": "I-4", "property": "phonon spectrum", "method": {"name": "harmonic phonons by finite displacements in r²SCAN", "program": "The DFT code for the forces and phonopy 4.13 for the dynamical matrices, with our own scripts for the force constants, their interpolation and the sums", "known_error": "In our tests of r²SCAN on insulators without moments, the highest optical frequency at Γ, without any longitudinal shift, was typically 1.3% from the measured one (91 crystals) and the entropy at 298 K 1.2% (62), with nine in ten within about 6 and 4%, but one soft polar mode was 30% too low. Those tests had phonopy's usual interpolation, and not this one, which hasn't been tested against measurement. It's least sure for the softest sound waves, which it can make too stiff or too soft, and so for the displacements, above all in layers, chains or molecules."}, "notes": ["The force constants are from frozen waves at 4 distinct wavevectors, on a superlattice that is at least 11 Å across.", "The LO–TO splitting is from Born charges and ε∞ found by perturbation theory with r²SCAN.", "The optical frequencies at Γ are without the shift of the longitudinal modes.", "The sums over the modes are given whether or not the crystal survives to each temperature, and leave out anharmonicity and thermal expansion.", "An instability between the calculated wavevectors could be missed, as could a weak one to a uniform strain.", "The Debye temperature is that of a Debye spectrum with the same mean frequency, and can lie far from the usual one, which rests on the sound waves.", "Wavevectors q are in the reciprocal axes of the conventional cell.", "The remaining notes are on the crystal's structure and ground state.", "r²SCAN puts Cu's and Ag's filled d levels too high, so such a compound's gap is typically 0.6 to 1.1 eV too narrow, and can close."], "values": {"has_imaginary_modes": false, "highest_frequency_cm-1": 482, "optical_frequencies_at_gamma_cm-1": [26, 26, 55, 63, 94, 94, 149, 149, 152, 154, 155, 155, 173, 176, 204, 261, 261, 262, 426, 463, 463], "highest_longitudinal_frequency_at_gamma_cm-1": 480, "frequencies_at_zone_boundary_cm-1": {"q = (0, 0, 1)": [28, 28, 48, 50, 52, 52, 88, 88, 108, 138, 145, 145, 149, 151, 151, 154, 188, 197, 265, 265, 277, 439, 477, 477], "q = (1/2, 0, 1/2)": [29, 37, 44, 50, 60, 68, 81, 94, 107, 127, 130, 134, 142, 159, 165, 177, 183, 201, 261, 266, 273, 423, 472, 477], "q = (1/2, 1/2, 0)": [35, 36, 42, 43, 47, 50, 86, 88, 111, 133, 143, 147, 147, 153, 156, 168, 190, 200, 266, 267, 271, 432, 465, 482]}, "dispersion_cm-1": {"(ζ, 0, 0)": {"ζ = 0": [0, 0, 0, 26, 27, 55, 63, 94, 96, 149, 152, 152, 154, 155, 157, 173, 176, 204, 261, 262, 271, 426, 463, 480], "ζ = 1/4*": [24, 29, 30, 38, 50, 60, 70, 89, 94, 134, 140, 145, 153, 160, 164, 176, 179, 203, 261, 263, 271, 424, 466, 479], "ζ = 1/2*": [36, 37, 41, 50, 62, 68, 82, 93, 100, 125, 132, 132, 149, 159, 165, 175, 184, 201, 262, 266, 272, 424, 472, 477], "ζ = 3/4*": [32, 38, 46, 49, 54, 58, 85, 91, 112, 131, 137, 139, 145, 151, 159, 165, 188, 197, 265, 267, 273, 433, 475, 477], "ζ = 1": [28, 28, 48, 50, 52, 52, 88, 88, 108, 138, 145, 145, 149, 151, 151, 154, 188, 197, 265, 265, 277, 439, 477, 477]}, "(ζ, ζ, 0)": {"ζ = 0": [0, 0, 0, 26, 27, 55, 63, 94, 96, 149, 152, 152, 154, 155, 157, 173, 176, 204, 261, 262, 271, 426, 463, 480], "ζ = 1/8*": [18, 19, 29, 32, 39, 58, 67, 91, 94, 139, 144, 149, 154, 159, 162, 175, 178, 204, 261, 263, 271, 425, 465, 479], "ζ = 1/4*": [28, 31, 36, 38, 61, 64, 79, 86, 93, 130, 136, 145, 153, 156, 164, 179, 180, 203, 262, 265, 271, 425, 468, 478], "ζ = 3/8*": [35, 37, 38, 41, 54, 57, 85, 89, 104, 130, 140, 144, 150, 152, 161, 175, 186, 202, 265, 267, 270, 429, 467, 480], "ζ = 1/2": [35, 36, 42, 43, 47, 50, 86, 88, 111, 133, 143, 147, 147, 153, 156, 168, 190, 200, 266, 267, 271, 432, 465, 482]}, "(0, 0, ζ)": {"ζ = 0": [0, 0, 0, 26, 26, 56, 64, 94, 94, 149, 149, 154, 155, 155, 159, 173, 176, 204, 261, 261, 274, 441, 463, 463], "ζ = 1/4*": [14, 14, 27, 29, 29, 55, 65, 93, 93, 148, 148, 153, 154, 154, 157, 171, 178, 203, 262, 262, 274, 440, 465, 465], "ζ = 1/2*": [22, 22, 38, 38, 44, 54, 75, 91, 91, 147, 147, 151, 153, 154, 154, 164, 182, 201, 263, 263, 275, 440, 470, 470], "ζ = 3/4*": [27, 27, 47, 47, 47, 52, 89, 89, 95, 145, 145, 146, 150, 152, 152, 156, 186, 198, 264, 264, 277, 439, 475, 475], "ζ = 1": [28, 28, 48, 50, 52, 52, 88, 88, 108, 138, 145, 145, 149, 151, 151, 154, 188, 197, 265, 265, 277, 439, 477, 477]}}, "density_of_states": {"bin_width_cm-1": 25, "percent_of_modes": [1, 16, 9, 9, 3, 16, 12, 6, 3, 0, 12, 0, 0, 0, 0, 0, 1, 3, 4, 4]}, "mean_frequency_cm-1": 173, "mean_frequency_by_element_cm-1": {"Ag": 73, "Be": 436, "Ge": 196, "Se": 151}, "debye_temperature_of_the_mean_frequency_K": 332, "widest_gap_cm-1": 146, "branch_groups": [{"branches": 9, "range_cm-1": [0, 116], "kinetic_energy_percent": {"Ag": 52, "Se": 35, "Ge": 12}}, {"branches": 8, "range_cm-1": [124, 190], "kinetic_energy_percent": {"Se": 80, "Ag": 16}}, {"branches": 1, "range_cm-1": [197, 204], "kinetic_energy_percent": {"Se": 98}}, {"branches": 3, "range_cm-1": [261, 277], "kinetic_energy_percent": {"Ge": 57, "Se": 42}}, {"branches": 1, "range_cm-1": [423, 441], "kinetic_energy_percent": {"Be": 94}}, {"branches": 2, "range_cm-1": [463, 482], "kinetic_energy_percent": {"Be": 93}}], "zero_point_energy_meV_per_atom": 32.1, "vibrational_free_energy_meV_per_atom": {"50 K": 31, "100 K": 25, "200 K": 1, "298 K": -33, "600 K": -180, "1000 K": -434}, "vibrational_entropy_J_per_K_mol_atoms": {"50 K": 6.9, "100 K": 15.8, "200 K": 28.9, "298 K": 37.7, "600 K": 54.4, "1000 K": 67.0}, "isochoric_heat_capacity_J_per_K_mol_atoms": {"50 K": 9.5, "100 K": 16.1, "200 K": 21.2, "298 K": 23.0, "600 K": 24.4, "1000 K": 24.7}, "isochoric_specific_heat_at_298_K_J_per_g_K": 0.3, "mean_on_site_force_constant_N_per_m": {"Ag": 47, "Be": 105, "Ge": 200, "Se": 131}, "rms_displacement_along_one_axis_at_298_K_Å": {"Ag": 0.171, "Be": 0.118, "Ge": 0.1, "Se": 0.116}, "rms_displacement_along_one_axis_at_0_K_Å": {"Ag": 0.054, "Be": 0.072, "Ge": 0.042, "Se": 0.045}, "rms_displacement_by_axis_at_298_K_Å": {"Ag": {"c": 0.177, "perpendicular to c": 0.168}, "Be": {"c": 0.117, "perpendicular to c": 0.118}, "Ge": {"c": 0.099, "perpendicular to c": 0.1}, "Se": {"c": 0.125, "perpendicular to c": 0.11}}}, "structure": {"cell": {"a": 5.937, "c": 10.444}, "sites": [["Ag", "2a", 0, 0, 0], ["Ag", "2c", 0, 0.5, 0.25], ["Be", "2b", 0, 0, 0.5], ["Ge", "2d", 0, 0.5, 0.75], ["Se", "8g", 0.2022, 0.2414, 0.6183]], "relaxed_in": "r²SCAN", "starting_structure": "a calculated one from the Alexandria database"}, "ground_state": {"method": "r²SCAN", "program": "dft", "energy_above_hull_meV_per_atom": 8, "magnetic_order": "none"}, "notes_on_the_results": {"notes": ["For the interpolation, each force constant, apart from the dipoles' part, which is summed by Ewald's method, is shared among its pair's periodic images, with weights that fall as the seventh power of their distance, and the shares are then adjusted to meet Born and Huang's conditions of rotational invariance and zero stress. That leaves the modes at the superlattice's own wavevectors as they were calculated.", "The zone's boundary is listed only where a wave doubles the cell. The softest mode there has 67% of its kinetic energy on Ag and 33% on Se, and moves the atoms mostly perpendicular to c. Ag moves furthest.", "The dispersion's lines are in the reciprocal axes of the conventional cell, and run from Γ up to the wave that doubles the primitive cell. A point with * is interpolated, which is least sure for the lowest branches, and can make a real mode imaginary, or an imaginary one real. At ζ = 0 the longitudinal modes have their shift for that direction."]}, "run_times": {"this_property": ["r²SCAN single point, 15 runs (8 atoms, 128 k-points): 18 to 32 s each on 4 vCPUs (AMD EPYC), summing to 7.1 min.", "r²SCAN single point, 44 runs (16 atoms, 64 k-points): 16 to 22 s each on 16 vCPUs (AMD EPYC), summing to 14 min.", "r²SCAN DFPT permittivity and Born charges with their ground state (8 atoms, 128 k-points, 432-point k-mesh for the density and further k-points of its own for the field's response): 50 s on 16 vCPUs (AMD EPYC).", "phonopy, phonon spectrum and thermal properties from given force constants (8 atoms): 2 s on 4 vCPUs (AMD EPYC).", "phonopy, phonon spectrum and thermal properties from given force constants (8 atoms): 10 s on 1 vCPU (Intel Xeon).", "phonopy, phonon density of states from given force constants (8 atoms): 4 s on 1 vCPU (Intel Xeon).", "phonopy, phonon dispersion from given force constants (8 atoms): 1 s on 1 vCPU (Intel Xeon).", "Together these used 4.3 vCPU-hours."]}}